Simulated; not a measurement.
{"formula": "ThSi2", "space_group": "P6/mmm", "property": "formation and cohesive energy", "units": {"formation energy": "eV per atom", "cohesive energy": "eV per atom"}, "notes": ["The measured volume is a single paper's, mostly at room temperature, and other papers' can differ from it by 1 or 2%.", "These energies are for 0 K, without zero-point motion, and without spin–orbit coupling unless their method names it.", "The starting structure is a measured one from the Crystallography Open Database, with 3 atoms in the primitive cell.", "Real samples usually lack some of their Si. This is the ideal structure, with none missing.", "A method without structure_from relaxed the crystal itself. Its time sums all of its runs on this crystal, with any search of magnetic orders. A method with structure_from starts from that ground state, whose runs its time leaves out, and so does one with relaxed_again_from, which then relaxes the crystal by its own method. Runs on elements and free atoms, which many crystals share, are mostly left out too. Machines differ, so like runs' times can differ severalfold. K-points are counted before symmetry."], "calculated": {"learned potentials": [{"method": "MACE-MPA-0 (a learned potential that was trained on PBE), at its own relaxed structure and not DFT's", "program": "UPET 0.3.1; MACE 0.3.16; ASE 3.30", "values": {"formation energy": -0.621}, "vCPU_hours": 0.15, "longest_run": "The learned potentials MACE-MPA-0, PET-MAD, PET-OMat and PET-OMATPES, relaxation in each (2 atoms): 22 s on 4 vCPUs (AMD EPYC)", "time_is_shared_with": ["PET-MAD", "PET-OMATPES", "PET-OMat"]}, {"method": "PET-MAD (a learned potential that was trained on r²SCAN), at its own relaxed structure and not DFT's", "program": "UPET 0.3.1; MACE 0.3.16; ASE 3.30", "values": {"formation energy": -0.638}, "vCPU_hours": 0.15, "longest_run": "The learned potentials MACE-MPA-0, PET-MAD, PET-OMat and PET-OMATPES, relaxation in each (2 atoms): 22 s on 4 vCPUs (AMD EPYC)", "time_is_shared_with": ["PET-OMATPES", "PET-OMat", "MACE-MPA-0"]}, {"method": "PET-OMat (a learned potential that was trained on PBE), at its own relaxed structure and not DFT's", "program": "UPET 0.3.1; MACE 0.3.16; ASE 3.30", "values": {"formation energy": -0.617}, "vCPU_hours": 0.15, "longest_run": "The learned potentials MACE-MPA-0, PET-MAD, PET-OMat and PET-OMATPES, relaxation in each (2 atoms): 22 s on 4 vCPUs (AMD EPYC)", "time_is_shared_with": ["PET-MAD", "PET-OMATPES", "MACE-MPA-0"]}, {"method": "PET-OMATPES (a learned potential that was trained on r²SCAN), at its own relaxed structure and not DFT's", "program": "UPET 0.3.1; MACE 0.3.16; ASE 3.30", "values": {"formation energy": -0.621}, "vCPU_hours": 0.15, "longest_run": "The learned potentials MACE-MPA-0, PET-MAD, PET-OMat and PET-OMATPES, relaxation in each (2 atoms): 22 s on 4 vCPUs (AMD EPYC)", "time_is_shared_with": ["PET-MAD", "PET-OMat", "MACE-MPA-0"]}], "the local density approximation": [{"method": "LDA", "program": "our DFT code", "notes": ["Its PAW files were made for PBE, and in tests two programs' LDA formation energies typically differed by 0.01 eV per atom, and by 0.02 in oxides."], "values": {"formation energy": -0.662}, "volume_above_measured_percent": -3.8, "vCPU_hours": 0.074, "longest_run": "Our DFT code, LDA relaxation (3 atoms, 16×16×16 k-mesh, 5 steps): 10 s on 4 vCPUs (Intel Xeon)"}], "GGAs": [{"method": "AM05", "program": "VASP 6.6.1", "values": {"formation energy": -0.716}, "volume_above_measured_percent": -2.8}, {"method": "BLYP", "program": "our DFT code", "values": {"formation energy": -0.385}, "volume_above_measured_percent": 6.5, "vCPU_hours": 0.083, "longest_run": "Our DFT code, BLYP relaxation (3 atoms, 16×16×16 k-mesh, 5 steps): 15 s on 4 vCPUs (Intel Xeon)"}, {"method": "PBE", "program": "VASP 6.6.1", "values": {"formation energy": -0.62}, "volume_above_measured_percent": 0.6}, {"method": "PBE", "program": "our DFT code", "values": {"formation energy": -0.618}, "volume_above_measured_percent": 0.5, "vCPU_hours": 0.08, "longest_run": "Our DFT code, PBE relaxation (3 atoms, 16×16×16 k-mesh, 5 steps): 11 s on 4 vCPUs (Intel Xeon)"}, {"method": "PBEsol", "program": "our DFT code", "values": {"formation energy": -0.679}, "volume_above_measured_percent": -2.3, "vCPU_hours": 0.081, "longest_run": "Our DFT code, PBEsol relaxation (3 atoms, 16×16×16 k-mesh, 5 steps): 11 s on 4 vCPUs (Intel Xeon)"}, {"method": "PBEsol", "program": "VASP 6.6.1", "values": {"formation energy": -0.684}, "volume_above_measured_percent": -2.2}, {"method": "revPBE", "program": "our DFT code", "values": {"formation energy": -0.604}, "volume_above_measured_percent": 1.7, "vCPU_hours": 0.091, "longest_run": "Our DFT code, revPBE relaxation (3 atoms, 16×16×16 k-mesh, 6 steps): 13 s on 4 vCPUs (Intel Xeon)"}, {"method": "RPBE", "program": "our DFT code", "values": {"formation energy": -0.599}, "volume_above_measured_percent": 2.1, "vCPU_hours": 0.08, "longest_run": "Our DFT code, RPBE relaxation (3 atoms, 16×16×16 k-mesh, 6 steps): 12 s on 4 vCPUs (Intel Xeon)"}], "GGAs with dispersion forces": [{"method": "BEEF-vdW", "program": "VASP 6.6.1", "values": {"formation energy": -0.611}, "volume_above_measured_percent": 0.0}, {"method": "optB86b-vdW", "program": "VASP 6.6.1", "values": {"formation energy": -0.615}, "volume_above_measured_percent": -0.1}, {"method": "optB88-vdW", "program": "VASP 6.6.1", "values": {"formation energy": -0.535}, "volume_above_measured_percent": 1.8}, {"method": "rev-vdW-DF2", "program": "VASP 6.6.1", "values": {"formation energy": -0.61}, "volume_above_measured_percent": 0.0}, {"method": "rVV10", "program": "VASP 6.6.1", "values": {"formation energy": -0.503}, "volume_above_measured_percent": 2.8}, {"method": "vdW-DF-cx", "program": "VASP 6.6.1", "values": {"formation energy": -0.655}, "volume_above_measured_percent": -1.2}, {"method": "vdW-DF2", "program": "VASP 6.6.1", "values": {"formation energy": -0.312}, "volume_above_measured_percent": 8.5}, {"method": "vdW-DF3-opt2", "program": "VASP 6.6.1", "values": {"formation energy": -0.617}, "volume_above_measured_percent": -0.4}, {"method": "BEEF-vdW, with its ensemble's spread", "program": "VASP 6.6.1", "relaxed_again_from": "r²SCAN", "uncertainty_of_the_calculation": {"formation energy": 0.18}, "values": {"formation energy": -0.611}}], "meta-GGAs": [{"method": "LAK", "program": "VASP 6.6.1", "values": {"formation energy": -0.575}, "volume_above_measured_percent": 1.4}, {"method": "MS2", "program": "VASP 6.6.1", "values": {"formation energy": -0.486}, "volume_above_measured_percent": -2.7}, {"method": "OFR2", "program": "VASP 6.6.1", "notes": ["In our tests this functional took one or more elements, which it isn't run on, to energies that seem too low by over 0.1 eV per atom. A compound could do the same."], "values": {"formation energy": -0.603}, "volume_above_measured_percent": -1.3}, {"method": "revTPSS", "program": "VASP 6.6.1", "notes": ["In our tests this functional took one or more elements, which it isn't run on, to energies that seem too low by over 0.1 eV per atom. A compound could do the same."], "values": {"formation energy": -0.747}, "volume_above_measured_percent": -2.0}, {"method": "r²SCAN", "program": "our DFT code", "values": {"formation energy": -0.628, "cohesive energy": 5.72}, "volume_above_measured_percent": 0.2, "vCPU_hours": 0.14, "longest_run": "Our DFT code, r²SCAN single point (6 atoms, 450 k-points, spin-polarised, light settings): 11 s on 4 vCPUs (AMD EPYC)"}, {"method": "r²SCAN", "program": "VASP 6.6.1", "values": {"formation energy": -0.623, "cohesive energy": 5.71}, "volume_above_measured_percent": 0.2}, {"method": "r²SCAN+D4", "program": "our DFT code", "values": {"formation energy": -0.654}, "volume_above_measured_percent": -0.8, "vCPU_hours": 0.15, "longest_run": "Our DFT code, r²SCAN+D4 single point (6 atoms, 450 k-points, spin-polarised, light settings): 15 s on 4 vCPUs (Intel Xeon)"}, {"method": "r²SCAN+rVV10", "program": "our DFT code", "values": {"formation energy": -0.647, "cohesive energy": 5.98}, "volume_above_measured_percent": -0.5, "vCPU_hours": 0.18, "longest_run": "Our DFT code, r²SCAN+rVV10 single point (6 atoms, 450 k-points, spin-polarised, light settings): 16 s on 4 vCPUs (Intel Xeon)"}, {"method": "r²SCAN-L", "program": "VASP 6.6.1", "notes": ["In our tests this functional took one or more elements, which it isn't run on, to energies that seem too low by over 0.1 eV per atom. A compound could do the same."], "values": {"formation energy": -0.576}, "volume_above_measured_percent": 0.3}, {"method": "SCAN", "program": "VASP 6.6.1", "values": {"formation energy": -0.57}, "volume_above_measured_percent": -1.1}, {"method": "r²SCAN+rVV10, corrected for spin–orbit coupling", "program": "our DFT code", "structure_from": "r²SCAN+rVV10", "spin_orbit_shift_from": {"formation energy": "r²SCAN+rVV10+SOC in our DFT code"}, "values": {"formation energy": -0.645}, "vCPU_hours": 0.04, "longest_run": "Our DFT code, r²SCAN+rVV10+SOC single point with density of states (3 atoms, 14×14×14 k-mesh): 9 s on 16 vCPUs (Intel Xeon)"}, {"method": "r²SCAN, corrected for spin–orbit coupling", "program": "our DFT code", "structure_from": "r²SCAN", "spin_orbit_shift_from": {"formation energy": "r²SCAN+SOC in our DFT code"}, "values": {"formation energy": -0.626}, "vCPU_hours": 0.036, "longest_run": "Our DFT code, r²SCAN+SOC single point with density of states (3 atoms, 14×14×14 k-mesh): 8 s on 16 vCPUs (AMD EPYC)"}], "hybrid functionals": [{"method": "B3LYP", "program": "our DFT code", "values": {"formation energy": -0.42}, "volume_above_measured_percent": 3.7, "vCPU_hours": 0.73, "longest_run": "Our DFT code, B3LYP relaxation (3 atoms, 8×8×8 k-mesh, 5 steps): 2.2 min on 16 vCPUs (AMD EPYC)"}, {"method": "HSE06", "program": "our DFT code", "values": {"formation energy": -0.652}, "volume_above_measured_percent": -0.7, "vCPU_hours": 0.42, "longest_run": "Our DFT code, HSE06 relaxation (3 atoms, 8×8×8 k-mesh, 4 steps): 60 s on 16 vCPUs (AMD EPYC)"}, {"method": "HSE06", "program": "VASP 6.6.1", "values": {"formation energy": -0.654}, "volume_above_measured_percent": -0.9}, {"method": "HSE06+D3", "program": "our DFT code", "values": {"formation energy": -0.757}, "volume_above_measured_percent": -4.9, "vCPU_hours": 0.79, "longest_run": "Our DFT code, HSE06+D3 relaxation (3 atoms, 8×8×8 k-mesh, 5 steps): 2.3 min on 16 vCPUs (AMD EPYC)"}, {"method": "HSEsol", "program": "our DFT code", "values": {"formation energy": -0.687}, "volume_above_measured_percent": -2.4, "vCPU_hours": 0.69, "longest_run": "Our DFT code, HSEsol relaxation (3 atoms, 8×8×8 k-mesh, 6 steps): 2.1 min on 16 vCPUs (AMD EPYC)"}, {"method": "PBE0", "program": "our DFT code", "values": {"formation energy": -0.655}, "volume_above_measured_percent": -0.8, "vCPU_hours": 0.47, "longest_run": "Our DFT code, PBE0 relaxation (3 atoms, 8×8×8 k-mesh, 5 steps): 76 s on 16 vCPUs (AMD EPYC)"}, {"method": "r²SCAN0", "program": "our DFT code", "values": {"formation energy": -0.664}, "volume_above_measured_percent": -0.6, "vCPU_hours": 0.61, "longest_run": "Our DFT code, r²SCAN0 relaxation (3 atoms, 8×8×8 k-mesh, 5 steps): 1.8 min on 16 vCPUs (Intel Xeon)"}, {"method": "r²SCANh", "program": "our DFT code", "values": {"formation energy": -0.643}, "volume_above_measured_percent": -0.2, "vCPU_hours": 0.48, "longest_run": "Our DFT code, r²SCANh relaxation (3 atoms, 8×8×8 k-mesh, 4 steps): 77 s on 16 vCPUs (Intel Xeon)"}, {"method": "HSE06, corrected for spin–orbit coupling", "program": "our DFT code", "structure_from": "HSE06", "spin_orbit_shift_from": {"formation energy": "r²SCAN+SOC in our DFT code"}, "values": {"formation energy": -0.65}, "vCPU_hours": 0.036, "longest_run": "Our DFT code, r²SCAN+SOC single point with density of states (3 atoms, 14×14×14 k-mesh): 8 s on 16 vCPUs (AMD EPYC)"}], "the RPA": [{"method": "RPA", "program": "VASP 6.6.1", "structure_from": "r²SCAN", "uncertainty_of_the_calculation": {"formation energy": 0.21}, "notes": ["In our tests VASP's RPA missed the measured formation enthalpies of seven relaxed compounds of Th, U, Np and Pu by 0.20 eV per atom on average, mostly by binding them too weakly, and r²SCAN by 0.07.", "The RPA's orbitals, r²SCAN's and not PBEsol's, were chosen here partly because they matched measured energies and volumes slightly better, in tests that may have included this crystal."], "values": {"formation energy": -0.47}}]}, "without_a_value": [{"methods": ["revPBE+D3 in our DFT code"]}, {"methods": ["r²SCAN+D3 in our DFT code"]}, {"methods": ["r²SCAN in ABINIT"], "why": "Our set-up doesn't run it."}, {"methods": ["PBE+D3 in our DFT code"]}, {"methods": ["AFQMC on cohesion, on r²SCAN in our DFT code"], "why": "Our set-up doesn't run it: This set-up of AFQMC has no energy for a free atom of Th."}, {"methods": ["diffusion Monte Carlo on cohesion, on r²SCAN in our DFT code"], "why": "Our set-up doesn't run it: This tool has no energy for a free atom of Th."}]}